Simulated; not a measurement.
{"step": "MoCp(CO)* → Mo(CO)* + (Cp)*", "abbreviations": {"Cp": "cyclopentadienyl, C5H5"}, "face": "Mo(111)", "about": "Part of a network of reactions for the thermal atomic layer deposition of Mo on itself. The slab was cut from the crystal at rev-vdW-DF2's lattice (a = 3.149 Å), and is 9.7 Å thick, with its lowest 50% of atoms held. In rev-vdW-DF2 its surface energy is 8% above that of the lowest face that was tried, (110). In rev-vdW-DF2's tests of this slab with Cl, CO and an adatom, a finer k-mesh than the energies' moved an energy of adsorption by up to 0.03 eV (1.5%), a wider cell (where the site was the same) by 0.010 eV (0.6%), and more held layers by 0.06 eV (3.7%), where the percentages are of those energies' mean size.", "method": "Plane-wave PAW DFT in our DFT code. rev-vdW-DF2 made the structures and vibrations, from starts that learned potentials proposed, and r²SCAN+rVV10, optB88-vdW and RPBE are single points on those structures. optB88-vdW is close kin to rev-vdW-DF2, so their agreement shows little, and RPBE has no dispersion, so it binds large fragments too weakly. A star marks what is adsorbed. Each fragment is alone in its cell on a clean face, where a film that grows is crowded and rough. Energies are electronic, with no zero-point energy unless they say so. The slab is Mo84, with its lowest 42 atoms held, in a cell of 1.20 nm² by 25 Å, with a dipole correction. Its k-mesh is 2×2 shifted for structures and 3×3 shifted for energies, which are extrapolated from a Gaussian smearing of 0.2 eV. Each energy had a search for lower electronic states. rev-vdW-DF2's also tested for a magnet, and the other methods have spin only where it found one. Wavenumbers are with the slab held still, so by the reduced mass the stretch of a bond to one of its atoms is too low, by up to about half where that atom is much the lighter. Reactants and products are each at their lowest found, and apart, from runs that aren't among those timed here. Atoms count as bonded within 1.22 times the sum of their covalent radii plus 0.1 Å, and hollows of different stacking aren't told apart.", "search": "The learned potential PET-MAD began 32 scans, and refined the lowest, which it also tried at 24 other places. Another learned potential climbed from 32 copies of the lowest tops. DFT tried 3 of the lowest paths, and a lower one may exist. Moves between sites and conformers are taken to be faster than the step. One calculator jumped between all these structures, which is the likely cause of any warning on its trajectory's energy.", "known_errors": ["Against 15 barriers of small molecules on Ru, Rh, Ir and NiAl, derived from measurements (three are those of functionals that match molecular beams, one of them RPBE), the mean absolute error was 0.41 eV (46% of the mean size) in rev-vdW-DF2, 0.50 (55%) in r²SCAN+rVV10, 0.35 (39%) in optB88-vdW and 0.16 (18%) in RPBE. On average rev-vdW-DF2 put the 7 from the gas 0.56 eV (77%) too low, the 5 splittings on the surface 0.29 eV (31%) too low and the 3 recombinations 0.28 eV (22%) too high. In rev-vdW-DF2, 29 differences between them of over 0.2 eV (0.87 on average) were 58% off, and 86% had the right sign. So rev-vdW-DF2 missed our pass mark (0.2 eV and 25%, with differences under 50% off and 85% right in sign). RPBE met it. Trends between faces are barely tested. No measured case had a halogen, a precursor or a large ligand, or was on Mo or a silicide.", "In all 26 whole reactions that were checked against tabulated enthalpies (of metal halides, carbonyls and RuO₄), all four methods put the way from the gaseous precursor to the film too far uphill, by a mean 1.6 to 1.9 eV a molecule (47% to 57% of the mean size). Their spread doesn't show this error, and how it's shared among the steps is unknown.", "A random 162 steps were searched again on PET-MAD alone, about three times as hard and from another seed. In rev-vdW-DF2 its top was over 0.1 eV lower (about 14% of a typical barrier) in 24, and that much higher in 11. Only 10 of the lower ones were converged saddles that lead to the products, and those were at most 0.5 eV lower.", "As a test of the program alone, VASP made r²SCAN+rVV10 single points on the same structures for 1099 steps of smaller fragments without spin. Its barriers differed from our DFT code's by a mean 0.004 eV (0.6% of their mean size), and by at most 0.03."], "outcome": "The top is a saddle that was converged on DFT's forces, with a negative curvature along its mode. DFT relaxations from its two sides gave the structures before and after it. Those could stop at 0.05 eV/Å, so either may be a shelf and no true minimum.", "top_above_the_reactants_eV": {"rev-vdW-DF2": 0.73, "r²SCAN+rVV10": 0.74, "optB88-vdW": 0.76, "RPBE": 0.85, "range": "0.12 eV, 16% of their mean size (0.03 eV without RPBE)"}, "reaction_energy_eV": {"rev-vdW-DF2": 0.2, "r²SCAN+rVV10": 0.22, "optB88-vdW": 0.17, "RPBE": 0.1, "range": "0.12 eV, 70% of their mean size (0.05 eV without RPBE)", "signs": "agree"}, "rates": {"about": "By transition-state theory, at kT/h over the highest in free energy of the top and the two sides, with no tunnelling, diffusion or count of equivalent paths. Where two fragments meet, a constant is per site, and is to be multiplied by both coverages. The adsorbate's atoms vibrate harmonically on a rigid slab, with imaginary modes and those under 50 cm⁻¹ raised to that, which understates the entropy of what is loosely bound.", "°C": [200, 300, 400], "forward": {"rev-vdW-DF2_zero_point_change_to_the_top_eV": -0.1, "rev-vdW-DF2_prefactor_over_the_top_at_300_°C_per_s": "3.5e+12", "log10_rate_constant_per_s": {"rev-vdW-DF2": [5.7, 7.0, 7.8], "r²SCAN+rVV10": [5.6, 6.9, 7.7], "optB88-vdW": [5.4, 6.7, 7.6], "RPBE": [4.4, 5.9, 6.9], "range": [1.3, 1.1, 0.9], "range_without_RPBE": [0.3, 0.3, 0.2]}}, "backward": {"rev-vdW-DF2_zero_point_change_to_the_top_eV": -0.11, "rev-vdW-DF2_prefactor_over_the_top_at_300_°C_per_s": "1.5e+12", "log10_rate_constant_per_s": {"rev-vdW-DF2": [7.7, 8.5, 9.1], "r²SCAN+rVV10": [7.8, 8.6, 9.1], "optB88-vdW": [7.1, 8.0, 8.6], "RPBE": [5.3, 6.5, 7.4], "range": [2.5, 2.1, 1.7], "range_without_RPBE": [0.7, 0.6, 0.5]}}}, "in_rev-vdW-DF2": {"apart": {"MoCp(CO)*": "Mo to 7 Mo; C to 1 Mo (×6); O to 2 Mo", "Mo(CO)*": "Mo to 7 Mo; C to 1 Mo; O to 2 Mo", "(Cp)*": "C to 1 Mo (×5)"}, "along_the_path": {"before": {"eV_against_the_top_on_the_structures_mesh": -0.72, "parting_Mo1–C8_Å": 2.46, "bonded": "Mo to 7 Mo; C to 1 Mo (×6); O to 2 Mo"}, "top": {"eV_against_the_top_on_the_structures_mesh": 0.0, "parting_Mo1–C8_Å": 3.34, "bonded": "Mo to 7 Mo; C to 2 Mo; C to 3 Mo; C to 1 Mo (×4); O to 2 Mo"}, "after": {"eV_against_the_top_on_the_structures_mesh": -0.11, "parting_Mo1–C8_Å": 3.67, "bonded": "Mo to 7 Mo; C to 2 Mo (×2); C to 1 Mo (×4); O to 2 Mo"}}, "at_the_top": {"bonds_to_the_slab_Å": {"Mo1–Mo(s)": [2.49, 2.66, 2.7, 2.88, 2.94, 3.11, 3.13], "C2–Mo(s)": [2.44, 2.63], "C4–Mo(s)": [2.43, 2.66, 2.69], "C6–Mo(s)": [2.39], "C8–Mo(s)": [2.33], "C10–Mo(s)": [2.37], "C12–Mo(s)": [2.25], "O13–Mo(s)": [2.33, 2.36]}, "own_bonds_Å": {"C2–C4": 1.47, "C4–C6": 1.47, "C6–C8": 1.42, "C2–C10": 1.46, "C8–C10": 1.42, "Mo1–C12": 1.97, "C12–O13": 1.27}, "bader_charge_e": -1.53, "bader_charges_e": {"Mo1": 0.3, "C2": -0.23, "C4": -0.24, "C6": -0.13, "C8": -0.14, "C10": -0.14, "C12": 0.08, "O13": -1.17}, "work_function_eV": {"clean": 4.27, "with_it": 4.01}, "d_band_centre_of_the_bonded_atoms_when_clean_eV": -0.16, "largest_move_of_a_slab_atom_Å": 0.25, "wavenumbers_cm-1": "86i 62 88 116 132 140 192 197 203 260 291 317 401 505 523 539 687 723 725 765 799 850 855 874 974 1016 1017 1040 1146 1199 1279 1301 1353 1363 2637 2709 3076 3134 3139", "structure_Å": "Mo1 0.00 0.00 0.93; C2 -2.31 4.40 1.61; H3 -3.18 5.03 1.92; C4 -0.94 4.92 1.60; H5 -0.72 5.98 1.92; C6 -0.09 3.84 2.12; H7 0.97 3.96 2.32; C8 -0.91 2.77 2.56; H9 -0.58 1.91 3.15; C10 -2.25 3.04 2.16; H11 -3.12 2.45 2.40; C12 0.60 -1.80 1.50; O13 1.01 -3.00 1.57; Mo(s) -0.07 0.18 -1.55; Mo(s) -2.62 0.64 -0.66; Mo(s) 0.78 -2.33 -0.68; Mo(s) 1.64 2.11 -0.66; Mo(s) -0.93 2.64 0.24; Mo(s) 2.50 -0.30 0.09; Mo(s) -1.82 -1.79 0.07; Mo(s) -1.77 5.01 -0.68; Mo(s) -0.01 6.92 0.06; Mo(s) 1.59 -4.73 0.11"}}, "notes_on_the_results": {"doubts": ["MoCp(CO)* has a ring that lies on the slab, and holds its Mo by only one carbon, so it's well on the way to splitting."]}, "run_times": ["a search for a fragment's poses with the learned potential PET-MAD (97 atoms): 674 s on 16 vCPUs (Intel Xeon).", "a search for a step's saddles with the learned potential PET-MAD (97 atoms): 2,679 s on 16 vCPUs (Intel Xeon).", "rev-vdW-DF2 search for a saddle and its ends in our DFT code, with the learned potential PET-MAD choosing the steps (97 atoms): 2,996 s on 16 vCPUs (Intel Xeon).", "rev-vdW-DF2 relaxation of a slab in our DFT code (84 atoms): 71 s on 16 vCPUs (Intel Xeon).", "rev-vdW-DF2 single point on a slab in our DFT code, with a search for lower electronic states, 3 runs (84 to 97 atoms): 55 to 929 s each on 16 vCPUs (AMD EPYC, Intel Xeon).", "r²SCAN+rVV10 single point on a slab in our DFT code, with a search for lower electronic states, 2 runs (84 to 97 atoms): 183 to 567 s each on 16 vCPUs (AMD EPYC, Intel Xeon).", "optB88-vdW single point on a slab in our DFT code, with a search for lower electronic states, 2 runs (84 to 97 atoms): 81 to 106 s each on 16 vCPUs (Intel Xeon).", "RPBE single point on a slab in our DFT code, with a search for lower electronic states, 2 runs (84 to 97 atoms): 48 to 168 s each on 16 vCPUs (AMD EPYC, Intel Xeon).", "searches for saddles and their ends with a learned potential, and not DFT (97 atoms): 28 s on one shared H100.", "rev-vdW-DF2 force constants of an adsorbate by finite differences in our DFT code, 3 runs (97 atoms): 704 to 1,461 s each on 16 vCPUs (AMD EPYC, Intel Xeon)."]}